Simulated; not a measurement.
{"formula": "Zn2O(SO4)", "space_group": "C2/m", "property": "large polarons", "method": {"name": "r²SCAN, by Fröhlich's model and Feynman's solution of it, from the band masses, the Born charges and the vibrations at Γ", "program": "dft", "known_error": "In our tests on six simple semiconductors and halides, the electrons' coupling lay within 20% of the value that follows from measurements in five (listed by Devreese, arXiv:cond-mat/0004497) and was half of it in CuCl (whose measured phonon we took from memory), and holes, edges of d or f bands and compounds of Pb, Bi or Po weren't tested."}, "notes": ["The remaining notes are on the crystal's structure and ground state.", "The gap in r²SCAN is typically 20 to 30% too narrow, by our tests."], "structure": {"cell": {"a": 9.685, "b": 6.172, "c": 7.626, "beta": 119.27}, "sites": [["Zn", "4e", 0.25, 0.25, 0], ["Zn", "4i", 0.0718, 0, 0.2184], ["S", "4i", 0.3886, 0, 0.6877], ["O", "4i", 0.1539, 0, 0.0294], ["O", "4i", 0.2811, 0, 0.4711], ["O", "4i", 0.3023, 0, 0.8028], ["O", "8j", -0.006, 0.3058, 0.7433]], "relaxed_in": "r²SCAN", "starting_structure": "a calculated one from the Open Quantum Materials Database"}, "values": {"electron_frohlich_coupling": null, "electron_polaron_binding_meV": null, "electron_polaron_mass_m_e": null, "hole_frohlich_coupling": null, "hole_polaron_binding_meV": null, "hole_polaron_mass_m_e": null, "mean_longitudinal_polar_phonon_meV": null}, "ground_state": {"method": "r²SCAN", "program": "dft", "energy_above_hull_meV_per_atom": 14, "magnetic_order": "none"}, "notes_on_the_results": {"notes": ["A vibration at Γ is imaginary, at 25i cm⁻¹, so the crystal would distort. That vibration's kinetic energy is 94% Zn. The model can't be solved with that vibration. ε∞, which doesn't depend on the vibrations, is 2.90."]}, "run_times": {"this_property": ["r²SCAN DFPT Γ-point phonons, permittivity and Born charges with their ground state (16 atoms, 48 k-points, further k-points of its own for the field's response): 45 s on 16 vCPUs (Intel Xeon).", "r²SCAN single point with band energies, 2 runs (16 atoms, 48 k-points, bands at 105 k-points): 10 s each on 16 vCPUs (Intel Xeon).", "r²SCAN single point with band energies, 3 runs (16 atoms, 48 k-points): from 14 s (bands at 11 k-points) to 16 s (bands at 30 k-points) on 4 vCPUs (Intel Xeon), summing to 44 s.", "Together these used 20 vCPU-minutes."]}}